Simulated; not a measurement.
{"formula": "C6H8Cl3NO", "space_group": "P2_1/c", "property": "effective masses", "method": {"name": "r²SCAN+rVV10 without spin–orbit coupling or phonons, as the bare bands' conductivity masses, averaged over each edge's carriers at 300 K", "program": "The DFT code and BoltzTraP2 26.3.1"}, "notes": ["A carrier's mass is the harmonic mean over directions.", "The distance to the next band is the least at one k-point, among the states within 0.1 eV of the edge.", "Values are capped at 50 mₑ. A heavier mass is only rough, and the interpolation's noise can make it far too light.", "Coordinates of k are in the reciprocal axes of the conventional cell.", "The remaining notes are on the crystal's structure and ground state.", "In a crystal of molecules, the gap in r²SCAN+rVV10 was typically 35 to 45% narrower than by G₀W₀ in our tests."], "structure": {"cell": {"a": 7.527, "b": 6.321, "c": 19.809, "beta": 106.3}, "sites": [["C", "4e", 0.1411, 0.1709, 0.4367], ["C", "4e", 0.1719, 0.1974, 0.5086], ["C", "4e", 0.2039, 0.5108, 0.9109], ["C", "4e", 0.2626, 0.0411, 0.5547], ["C", "4e", 0.2947, 0.6682, 0.9565], ["C", "4e", 0.3223, 0.6405, 0.0282], ["H", "4e", 0.0366, 0.5925, 0.8132], ["H", "4e", 0.1241, 0.1609, 0.0289], ["H", "4e", 0.1903, 0.0968, 0.3097], ["H", "4e", 0.2631, 0.6551, 0.825], ["H", "4e", 0.2842, 0.0606, 0.6107], ["H", "4e", 0.3443, 0.6916, 0.436], ["H", "4e", 0.3434, 0.5469, 0.2804], ["H", "4e", 0.513, 0.6998, 0.298], ["O", "4e", 0.3994, 0.6663, 0.3103], ["N", "4e", 0.1724, 0.5401, 0.8361], ["Cl", "4e", 0.0234, 0.1373, 0.879], ["Cl", "4e", 0.2224, 0.2252, 0.7212], ["Cl", "4e", 0.4344, 0.6647, 0.586]], "relaxed_in": "r²SCAN+rVV10", "starting_structure": "a measured one from the Crystallography Open Database"}, "values": {"electron_mass_mₑ": 3.4, "electron_masses_by_direction_mₑ": {"along b": 1.4, "along a": 5.2, "normal to the ab plane": "over 50"}, "electron_density_of_states_mass_mₑ": 5.8, "effective_density_of_conduction_states_at_300_K_per_cm3": 3.5e+20, "conduction_bottom_at": "zone-boundary point k = (0.5, 0.5, 0)", "distance_to_the_next_conduction_band_eV": 0.0, "hole_mass_mₑ": 3.4, "hole_masses_by_direction_mₑ": {"along a": 1.4, "along b": 7.1, "normal to the ab plane": "over 50"}, "hole_density_of_states_mass_mₑ": 4.8, "effective_density_of_valence_states_at_300_K_per_cm3": 2.6e+20, "valence_top_at": "zone-boundary point k = (0.5, 0, 0)", "distance_to_the_next_valence_band_eV": 0.0}, "ground_state": {"method": "r²SCAN+rVV10", "program": "dft", "energy_above_hull_meV_per_atom": 184, "magnetic_order": "none"}, "notes_on_the_results": {"notes": ["Electrons, whose edge lies at the zone-boundary point k = (0.5, 0.5, 0): 1.45 mₑ along b, 5.15 along a and over 15000 normal to the ab plane, with a harmonic mean of 3.39. Their density-of-states mass, with all bands and valleys, is 5.76 mₑ. Two bands meet at the edge, to within 5 meV.", "Holes, whose edge lies at the zone-boundary point k = (0.5, 0, 0): 1.37 mₑ along a, 7.07 along b and 480 normal to the ab plane, with a harmonic mean of 3.44. Their density-of-states mass, with all bands and valleys, is 4.77 mₑ. At the edge's own wavevector, the next band lies 0.01 eV lower. Among the states within 0.1 eV of the edge, that vertical distance falls to zero."], "on_the_method": {"known_error": "We have no test on crystals of molecules or on bands as narrow as its electrons' and holes', whose masses depend strongly on the functional, and whose real carriers often hop as small polarons."}}, "run_times": {"this_property": ["r²SCAN+rVV10 single point with band energies, 6 runs (76 atoms, 12 k-points): from 11 s (bands at 1 k-point) to 3.3 min (bands at 320 k-points) on 16 vCPUs (Intel Xeon), summing to 9.7 min.", "BoltzTraP2, band interpolation and Boltzmann transport (76 atoms, 12 bands, 349 irreducible k-points): 8 s on 4 vCPUs (Intel Xeon).", "Together these used 2.6 vCPU-hours."]}}